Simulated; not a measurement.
{"formula": "La2Ti2O7", "space_group": "P2_1", "property": "relaxed structure and ground state", "method": {"name": "optB86b-vdW", "program": "VASP 6.6.1", "in_general": "The crystal is relaxed with density functional theory in VASP, a plane-wave PAW code, using optB86b-vdW, a nonlocal van der Waals functional, with spin. DFT starts from a learned potential's guess (PET-MAD or PET-OMat) where that lies near the starting structure, and from the starting structure too where the guess goes far. A few collinear magnetic orders are tried wherever a moment survives, and the relaxation keeps the starting symmetry unless such an order lowers it. All this is at 0 K, for perfectly ordered crystals, without zero-point energy, spin–orbit coupling or a Hubbard U. VASP gives the energies, forces and stresses, and our own optimiser moves the atoms and the cell, with the stress corrected for the finite cutoff."}, "values": {"volume_Å3_per_atom": 12.66, "density_g_per_cm3": 5.79, "formation_energy_eV_per_atom": -3.556, "band_gap_eV": 2.87, "least_direct_gap_eV": 2.89, "magnetic_order": "none"}, "structure": {"cell": {"a": 7.788, "b": 5.549, "c": 13.038, "beta": 98.62}, "sites": [["La", "2a", 0.1474, 0, 0.0822], ["La", "2a", 0.2268, 0.5889, 0.4028], ["La", "2a", 0.2794, 0.0949, 0.6153], ["La", "2a", 0.3501, 0.546, 0.8885], ["Ti", "2a", 0.0318, 0.583, 0.6193], ["Ti", "2a", 0.0771, 0.0542, 0.823], ["Ti", "2a", 0.4174, 0.5499, 0.1734], ["Ti", "2a", 0.4724, 0.0844, 0.379], ["O", "2a", 0.0333, 0.3253, 0.518], ["O", "2a", 0.0295, 0.8955, 0.6856], ["O", "2a", 0.0858, 0.7918, 0.9085], ["O", "2a", 0.1062, 0.3852, 0.7278], ["O", "2a", 0.1227, 0.2746, 0.9312], ["O", "2a", 0.1741, 0.6336, 0.1957], ["O", "2a", 0.223, 0.0477, 0.3916], ["O", "2a", 0.2733, 0.6592, 0.593], ["O", "2a", 0.3276, 0.0154, 0.8088], ["O", "2a", 0.3824, 0.2768, 0.1022], ["O", "2a", 0.4035, 0.7646, 0.0599], ["O", "2a", 0.438, 0.3997, 0.3157], ["O", "2a", 0.4762, 0.3251, 0.5197], ["O", "2a", 0.4915, 0.8907, 0.2692]], "relaxed_in": "optB86b-vdW", "starting_structure": "a measured one from the Crystallography Open Database", "before_relaxation": {"space_group": "P2_1", "cell": {"a": 7.8, "b": 5.546, "c": 13.011, "beta": 98.6}, "sites": [["La", "2a", 0.1475, 0, 0.0836], ["La", "2a", 0.2259, 0.587, 0.4007], ["La", "2a", 0.2789, 0.0913, 0.6138], ["La", "2a", 0.3502, 0.5387, 0.8909], ["Ti", "2a", 0.032, 0.5783, 0.6191], ["Ti", "2a", 0.078, 0.0467, 0.8228], ["Ti", "2a", 0.4167, 0.5438, 0.1737], ["Ti", "2a", 0.4729, 0.0815, 0.38], ["O", "2a", 0.03, 0.3173, 0.516], ["O", "2a", 0.033, 0.8813, 0.687], ["O", "2a", 0.089, 0.7873, 0.909], ["O", "2a", 0.098, 0.3723, 0.726], ["O", "2a", 0.121, 0.2633, 0.932], ["O", "2a", 0.175, 0.6203, 0.2], ["O", "2a", 0.224, 0.0423, 0.391], ["O", "2a", 0.275, 0.6433, 0.59], ["O", "2a", 0.327, 0.0183, 0.812], ["O", "2a", 0.387, 0.2723, 0.102], ["O", "2a", 0.401, 0.7523, 0.06], ["O", "2a", 0.441, 0.3863, 0.311], ["O", "2a", 0.479, 0.3153, 0.52], ["O", "2a", 0.483, 0.8783, 0.271]]}}, "measured": ["Measured at an unlisted temperature: a = 7.800 Å, b = 5.546 Å, c = 13.011 Å and β = 98.60° (Gasperin, Acta Crystallographica B, 1975; COD 1001022). The relaxed volume is 0.1% larger. In the measured cell, the relaxed fractional coordinates put every atom within 0.08 Å of its measured place."], "notes_on_the_results": {"notes": ["Relaxed La₂Ti₂O₇: space group P2_1, 44 atoms in the primitive cell, 12.66 Å³ per atom, 5.79 g/cm³", "Neighbours: La1 has 7 O at 2.37 to 2.52 Å [2 more O at 3.40 to 3.45 Å]. La2 has 10 O at 2.38 to 3.01 Å [2 more O at 3.32 to 3.34 Å]. La3 has 9 O at 2.44 to 2.89 Å [3 more O at 3.14 to 3.16 Å]. La4 has 8 O at 2.43 to 2.80 Å [2 more O at 3.12 to 3.14 Å]. Ti1 has 6 O at 1.82 to 2.24 Å [TiO₆ octahedron, uneven bonds, angles 79 to 102°]. Ti2, Ti3 and Ti4 have 6 O (5 at 1.78 to 2.02 and 1 at 2.25 to 2.29 Å) [TiO₆ octahedron, uneven bonds, angles 78 to 103°]. O1 and O13 have 2 Ti (1 at 1.95 and 1 at 2.24 to 2.27 Å) and 3 La at 2.47 to 2.74 Å. O2, O6, O8 and O12 have 2 Ti at 1.94 to 2.02 Å (139 to 150° apart) and 2 La at 2.38 to 2.68 Å. O3, O5 and O11 have 1 Ti at 1.83 to 1.89 Å and 3 La at 2.43 to 2.52 Å. O4 and O14 have 2 Ti (1 at 1.81 to 1.82 and 1 at 2.25 to 2.29 Å) (151° apart) and 2 La at 2.68 to 2.76 Å. O7 has 2 Ti at 1.98 Å (165° apart) and 3 La (1 at 2.55, 1 at 2.89 and 1 at 3.01 Å). O9 has 2 Ti at 1.97 and 2.00 Å (163° apart) and 2 La at 2.53 and 2.80 Å. O10 has 1 Ti at 1.78 Å and 2 La at 2.37 and 2.43 Å. The shortest La–Ti distance is 3.33 Å, Ti–Ti 3.70 Å and La–La 3.88 Å.", "Formation energy: −3.556 eV per atom, from double hcp La (space group P6_3/mmc), ω-Ti (space group P6/mmm; optB86b-vdW puts this form 11 meV per atom lower than hcp Ti) and O₂ molecules.", "Magnetism: no moments survive from a start with parallel spins.", "Band gap (optB86b-vdW): 2.87 eV, indirect, from a point near k = (0, 0.17, 0) to Γ. At their nearest, the two edges' k-points lie 0.19 Å⁻¹ apart. The least direct gap is 2.89 eV, at Γ. Here k is in the reciprocal axes of the conventional cell."]}, "run_times": {"this_calculation": ["The learned potential PET-MAD, first guess at the structure, which DFT may not use (44 atoms): 22 s on 4 vCPUs (AMD EPYC).", "VASP, optB86b-vdW single point, 2 runs (44 atoms): 24 min (12 k-points, spin-polarised, light settings) and 2.2 h (48 k-points) on 32 vCPUs.", "The learned potential PET-OMat, finite-difference Hessian to precondition DFT's relaxation (44 atoms): 36 s on 4 vCPUs (AMD EPYC).", "VASP, optB86b-vdW relaxation (44 atoms, 12 k-points, 7 steps): 3.8 h on 32 vCPUs (Intel Xeon).", "VASP, optB86b-vdW single point with band energies (44 atoms, 18 k-points, bands at 87 k-points): 3.0 h on 32 vCPUs (AMD EPYC).", "Together these used 300 vCPU-hours."]}}